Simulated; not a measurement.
{"title": "Diffusion of Ir through C49 TiSi₂, by Ti vacancies", "series": ["Guests in C49 TiSi₂, on the Ti site", "Ir in silicides, on a metal's site"], "method": "Plane-wave PAW DFT in our DFT code, in a neutral periodic cell of the ideal crystal, of fixed size, at 0 K, with no zero-point energy or spin–orbit coupling. The learned potential PET-OMat-S 1.0 proposed starting structures, and gives none of the values. r²SCAN relaxed them with quicker settings: a 2×2×2 k-mesh, a smearing of 0.2 eV, coarser grids, larger cores for a host's late metals, and plane waves that fade out around 390 eV. r²SCAN's energies are single points at those structures, on a 5×5×5 mesh (interpolated from a coarser one) with that cutoff at 570 eV and a search for lower electronic and magnetic states, and are extrapolated from a smearing of 0.1 eV to none. PBEsol, RPBE and optB86b-vdW gave single points on the coarse mesh, with spin only where r²SCAN has moments and with those structures stretched to each one's own lattice, and take r²SCAN's correction for the mesh.", "search": "The potential found 20 forms and tried 147 paths between them. r²SCAN then made 29 relaxations, screened the saddles that could matter by single points, and made 39 climbing-image elastic bands, from bent starts. No saddle's vibrations were calculated. The search allows one vacancy, within 6.0 Å of the guest, and at most one host atom on a wrong site, so it leaves out clusters of vacancies. This is diffusion through the perfect lattice, while in a real film grain boundaries are often much faster.", "definitions": "The migration barrier is the highest saddle of the lowest path found on which the guest can travel without end, over the defect's lowest form. The pair has to travel as a whole, so the vacancy must also get round the guest, or leave it and come back. A binding energy is positive where the two attract. The activation energies are the highest saddle over the lone guest on its site, with and without the cost of making the vacancy, and hold at low temperature while few guests are paired. But where a vacancy costs less than the binding energy, most guests on these sites are paired in equilibrium, so the one with equilibrium vacancies counts from the pair, and equals the migration barrier. Clusters aren't allowed for. A guest that prefers another sort of site has to pay that difference too. A removed host atom goes to a reservoir at either of two limits. Each is where the host meets that pure element (hexagonal close-packed Ti; diamond-cubic Si) or, if that comes first, where the other element's vacancies cost nothing. Each method has its own limits, which are named as in r²SCAN. These are outer bounds, which ignore antisites, the host's other compounds and any that the guest would form. A relaxation volume is by how much the defect would swell the crystal at a fixed shape (which the bulk modulus also assumes), and directions are on the conventional cell's three axes.", "known_errors": "Against measurements, the main method's activation energies with equilibrium vacancies, taken at a pure element's chemical potential or midway between the two and not at these records' narrower limits, were 51% off on average (2.25 eV, and at worst 101% too high, for Mo in MoSi₂) for 10 cases in TiC, ZrC, NbC, NiAl, MoSi₂, TiSi₂, CoSi₂ and TiN, and 9 were too high. That misses our mark for the values. The other functionals erred alike. The cell's size and the search's limits explain a part. The rest, which wasn't tested, is probably that real samples are off stoichiometry, and diffuse by clusters of defects or along boundaries. So diffusion in a real film may be many decades faster. The barrier wasn't checked apart from the other terms. In tests, a final mesh 1.6 times as dense moved 9 barriers by 0.01 eV on average (0.4% of their size, and 0.03 eV at most), and 21 vacancies' formation energies by 0.03 eV on average (1.4% of their size, and 0.13 eV at most). Cells of twice the size moved 14 barriers by 0.09 eV on average (3.0% of their size, and 0.39 eV at most), and 12 vacancies' formation energies by 0.07 eV on average (2.3% of their size, and 0.29 eV at most). VASP in our DFT code's place moved 7 barriers by 0.01 eV on average (0.3% of their size, and 0.02 eV at most), and 4 vacancies' formation energies by 0.01 eV on average (0.3% of their size, and 0.02 eV at most). The search can miss a lower path or form. Of 53 routes that a test searched again, twice as hard and with other potentials, 4 ended with a saddle or a resting form over 0.1 eV lower, and 2 with one that much higher, by up to 23% of the barrier. Binding energies are less sure in proportion. The denser mesh moved 7 of them by 0.03 eV on average (9% of their size, and 0.06 eV at most), and the larger cells moved 10 by 0.04 eV (10%, and 0.14 eV at most).", "host": {"name": "C49 TiSi₂", "structure": "ZrSi₂ type (C49)", "space_group": "Cmcm (63)", "r²SCAN lattice constants, Å": [3.527, 13.514, 3.565], "r²SCAN bulk modulus, GPa": 139, "supercell": "120 sites, at least 13.2 Å from their images", "formation energy, eV per atom": {"r²SCAN": -0.55, "PBEsol": -0.67, "RPBE": -0.52, "optB86b-vdW": -0.57}, "r²SCAN mean Bader charges, e": {"Ti": 1.25, "Si": -0.62}, "r²SCAN chemical potentials, in eV from the pure elements'": {"Ti-rich (where Si vacancies cost nothing)": {"Ti": -0.25, "Si": -0.7}, "Si-rich": {"Ti": -1.66, "Si": 0.0}}}, "values": {"migration barrier, eV": {"r²SCAN": 4.08, "PBEsol": 4.25, "RPBE": 3.77, "optB86b-vdW": 3.91}, "vacancy's formation energy, eV": {"against pure Ti": {"r²SCAN": 2.93, "PBEsol": 2.94, "RPBE": 2.6, "optB86b-vdW": 2.79}, "Ti-rich (where Si vacancies cost nothing)": {"r²SCAN": 2.68, "PBEsol": 2.94, "RPBE": 2.4, "optB86b-vdW": 2.79}, "Si-rich": {"r²SCAN": 1.27, "PBEsol": 0.93, "RPBE": 1.03, "optB86b-vdW": 1.09}}, "activation energy with equilibrium vacancies, eV": {"Ti-rich (where Si vacancies cost nothing)": {"r²SCAN": 6.61, "PBEsol": 6.94, "RPBE": 6.01, "optB86b-vdW": 6.54}, "Si-rich": {"r²SCAN": 5.2, "PBEsol": 4.92, "RPBE": 4.63, "optB86b-vdW": 4.85}}, "binding energy of the lowest pair, eV": {"r²SCAN": 0.15, "PBEsol": 0.25, "RPBE": 0.16, "optB86b-vdW": 0.16}, "activation energy at a fixed concentration of vacancies, eV": {"r²SCAN": 3.92, "PBEsol": 4.0, "RPBE": 3.61, "optB86b-vdW": 3.76}, "r²SCAN binding energy of a pair 4.69 Å apart, partly with the quicker settings, eV": 0.1, "the path's highest hop that moves the guest": {"in which": "an atom of Ti moves 2.07 Å, an atom of Si moves 1.53 Å and the guest moves 1.35 Å", "its top over the lowest pair, eV": {"r²SCAN": 4.08, "PBEsol": 4.27, "RPBE": 3.77, "optB86b-vdW": 3.91}}, "directions": "That barrier is for travel along [1 0 0] or any equivalent. A vacancy that goes further than 6.0 Å from the guest wasn't tried, and might open more directions at that barrier.", "migration barrier within the (0 1 0) plane or any equivalent (an upper bound), eV": {"r²SCAN": 4.62, "PBEsol": 4.76, "RPBE": 4.22, "optB86b-vdW": 4.44}, "migration barrier in all three dimensions (an upper bound), eV": {"r²SCAN": 6.14, "PBEsol": 6.43, "RPBE": 5.66, "optB86b-vdW": 5.98}, "agreement": "r²SCAN, PBEsol, RPBE and optB86b-vdW put the migration barrier from 3.77 to 4.25 eV, a spread of 12% of r²SCAN's value."}, "rates": {"about": "Each is log₁₀ of a rate in s⁻¹, as ν exp(−E/kT) with that functional's energy. ν is 5.6 THz, the frequency in a sine-shaped well of the limiting hop's r²SCAN height, length and mass. That leaves out the entropy and the number of equivalent hops, which can add two or more decades, and an error of 0.1 eV is 0.75 decades at 400 °C.", "one pair's passages over the highest saddle": {"100 °C": {"r²SCAN": -42.3, "PBEsol": -44.6, "RPBE": -38.2, "optB86b-vdW": -40.1}, "400 °C": {"r²SCAN": -17.8, "PBEsol": -19.1, "RPBE": -15.5, "optB86b-vdW": -16.6}, "800 °C": {"r²SCAN": -6.4, "PBEsol": -7.2, "RPBE": -5.0, "optB86b-vdW": -5.6}}}, "the lowest form, in r²SCAN": {"form": "The guest is on a site of Ti, 0.54 Å from its centre. Empty site: Ti (5.1 Å from the guest).", "guest's nearest atoms' distances, Å": {"Si": [2.38, 2.39, 2.42, 2.43, 2.64, 2.65, 2.67, 2.73]}, "guest's Bader charge, e": -1.83, "guest's Bader volume, Å³": 21.3, "guest's moment, μB": 0.0, "relaxation volume, Å³": -2.0, "atoms around the guest (x y z from it, Å)": "Si 0.03 -1.57 -1.79; Si -1.80 -1.57 0.06; Si 1.86 -1.55 0.07; Si 0.04 -1.51 1.91; Si 1.72 1.13 -1.65; Si -1.68 1.22 -1.64; Si -1.61 1.21 1.75; Si 1.71 1.13 1.81; Si 1.78 2.77 0.09; Si -1.84 2.91 0.00"}, "the highest saddle, in r²SCAN": {"on a hop in which": "an atom of Ti moves 2.07 Å, an atom of Si moves 1.53 Å and the guest moves 1.35 Å", "guest's nearest atoms' distances, Å": {"Si": [2.25, 2.3, 2.31, 2.4, 2.7, 2.75, 2.81], "Ti": [2.88, 2.9]}, "guest's Bader charge, e": -2.23, "guest's Bader volume, Å³": 21.7, "guest's moment, μB": 0.0, "relaxation volume, Å³": 15.3, "atoms around the guest (x y z from it, Å)": "Si 1.85 0.55 1.15; Si -1.98 0.46 1.08; Si -0.29 -1.04 -2.04; Si -0.15 -2.12 1.13; Si 1.62 2.02 -0.76; Si 1.56 -2.14 -0.77; Si -1.84 1.98 -0.76; Ti -0.11 2.69 1.04; Ti -0.12 -0.09 2.90; Si 1.63 0.49 -2.58; Si -1.89 -2.54 -1.00; Si -1.94 0.54 -2.64"}, "path": {"about": "Energies here are r²SCAN's with the quicker settings, over form A, which is the lowest with the final ones. These hops can be repeated without end, and each round advances the guest by 1.76 Å along [1 0 0] on average.", "forms": {"A": {"energy, eV": 0.0, "form": "The guest is on a site of Ti, 0.54 Å from its centre. Empty site: Ti (5.1 Å from the guest)."}, "B": {"energy, eV": 0.05, "form": "The guest is on a site of Ti, 0.68 Å from its centre. Empty site: Ti (4.0 Å from the guest)."}, "C": {"energy, eV": 3.85, "form": "The guest lies off the sites, 0.8 Å from the nearest. Empty or shared sites: Ti (0.8 Å from the guest), Si (3.3 Å from the guest), Ti (5.2 Å from the guest), Ti (5.2 Å from the guest). An atom of Si lies off the sites, 2.3 Å from the guest. An atom of Ti (4.4 Å from the guest) lies off the sites, 2.34 Å from an atom of Si."}, "D": {"energy, eV": 0.69, "form": "The guest lies off the sites, 1.87 Å from the nearest. Empty sites: Ti (2.7 Å from the guest), Ti (2.9 Å from the guest)."}}, "hops": [{"from": "B", "to": "C", "in which": "an atom of Ti moves 2.07 Å, an atom of Si moves 1.53 Å and the guest moves 1.35 Å", "top, eV": 4.04}, {"from": "C", "to": "B", "in which": "an atom of Ti moves 2.07 Å, an atom of Si moves 1.53 Å and the guest moves 1.35 Å", "top, eV": 4.04}, {"from": "B", "to": "D", "in which": "the guest moves 2.25 Å", "top, eV": 3.16}, {"from": "D", "to": "B", "in which": "the guest moves 2.16 Å", "top, eV": 2.78}]}, "run_times": ["r²SCAN relaxation of the perfect supercell, in our DFT code (120 atoms): 64 s on 16 vCPUs (AMD EPYC).", "r²SCAN single points at the full cutoff, on the fine mesh with a search for lower electronic states, and on the coarse mesh, in our DFT code, 10 runs (119 to 120 atoms): 33 to 58 s each on one H100.", "single points in PBEsol, RPBE, optB86b-vdW, in our DFT code, 4 runs (119 to 120 atoms): 11 to 40 s each on one H100.", "relaxations of a reference crystal or molecule in each functional, in our DFT code, 8 runs (1 to 8 atoms): 8 to 103 s each on 8 vCPUs (AMD EPYC, AMD EPYC 9755).", "a search for forms and paths with the learned potential PET-OMat-S 1.0, which only proposes structures (119 atoms): 1,365 s on 8 vCPUs (Intel Xeon).", "a stretch of the search for the lowest path, which is many r²SCAN relaxations and elastic bands, in our DFT code (119 atoms): 902 s on one H100.", "a search for single sites' forms with the learned potential PET-OMat-S 1.0, which only proposes structures, 2 runs (119 to 120 atoms): 57 to 320 s each on 4 vCPUs (AMD EPYC, Intel Xeon).", "r²SCAN relaxations of one site, in our DFT code, 2 runs (119 to 120 atoms): 164 to 170 s each on 8 vCPUs (AMD EPYC, AMD EPYC 9755)."]}